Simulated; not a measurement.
{"formula": "SrMgCu2Si2", "space_group": "P-3m1", "property": "relaxed structure and formation energy", "method": {"name": "r²SCAN", "program": "dft", "known_error": "On alloys and other crystals with few anions or none in our tests, it missed measured formation enthalpies by 0.05 eV per atom and volumes by 1.5% on average. Its competing phases and elements may have used any of our builds. Put on one zero, their energies agreed within 0.13 meV per atom in nine of ten, but about one magnetic run in fifty ended in another state."}, "notes": ["A learned potential took the relaxation's first steps, and DFT finished it. No distortion of lower symmetry was looked for, except any that an order of spins or orbitals brings, so the crystal may be unstable against one.", "The hull is built from a list of measured and predicted phases of these elements, in the same method. Most of those were relaxed by a learned potential and then loosely by DFT, which in a few left the potential's cell as it was.", "In our tests the cohesive energies of 22 transition metals missed by 0.4 eV per atom on average, and a compound carries its elements' errors in proportion.", "The states at the Fermi level are averaged over about 0.1 eV.", "The formation energy is relative to fcc Sr (ferromagnetic in r²SCAN, unlike the real metal; the moments lower that metal by about 8 meV per Sr atom), hcp Mg, fcc Cu and diamond Si.", "Our list of phases has no other structure of this formula, so none was compared."], "values": {"formation_energy_eV_per_atom": -0.31, "energy_above_hull_meV_per_atom": 86, "cohesive_energy_eV_per_atom": 3.75, "band_gap_eV": 0.0, "states_at_fermi_level_per_eV_per_atom": 0.39, "unenhanced_sommerfeld_coefficient_mJ_per_K2_per_mol_of_atoms": 0.92, "density_g_per_cm3": 4.48, "volume_Å3_per_atom": 18.25, "magnetic_order": "none", "dimensions_of_bonding": 3, "is_polar": false, "nearest_neighbours_Å": {"Cu–Si": 2.42, "Mg–Cu": 2.69, "Sr–Si": 3.24}, "neighbours": {"Sr": "6 Si at 3.24 Å and 6 Cu at 3.42 Å", "Mg": "6 Cu at 2.69 Å and 6 Si at 2.82 Å", "Cu": "4 Si (3 at 2.42 and 1 at 2.69 Å), 3 Mg at 2.69 Å, 3 Cu at 3.42 Å and 3 Sr at 3.42 Å", "Si": "4 Cu (3 at 2.42 and 1 at 2.69 Å), 3 Mg at 2.82 Å and 3 Sr at 3.24 Å"}, "shortest_distances_of_other_pairs_Å": {"Sr–Mg": 3.65, "Si–Si": 3.81}, "lowest_mixture_of_other_formulas": [{"formula": "Mg2Cu3Si", "space_group": "P6_3/mmc", "share_of_atoms": 0.5, "formation_energy_eV_per_atom": -0.241, "structure_is_from": "the Materials Project"}, {"formula": "Sr2CuSi3", "space_group": "Fmmm", "share_of_atoms": 0.5, "formation_energy_eV_per_atom": -0.549, "structure_is_from": "OQMD"}], "energy_above_that_mixture_meV_per_atom": 86}, "structure": {"cell": {"a": 4.161, "c": 7.303}, "sites": [["Sr", "1a", 0, 0, 0], ["Mg", "1b", 0, 0, 0.5], ["Cu", "2d", "1/3", "2/3", 0.3335], ["Si", "2d", "1/3", "2/3", 0.7022]], "relaxed_in": "r²SCAN", "before_relaxation": {"source": "a calculated one from the Alexandria database", "space_group": "P-3m1", "cell": {"a": 4.183, "c": 7.35}, "sites": [["Sr", "1a", 0, 0, 0], ["Mg", "1b", 0, 0, 0.5], ["Cu", "2d", "1/3", "2/3", 0.3318], ["Si", "2d", "1/3", "2/3", 0.7055]]}}, "notes_on_the_results": {"notes": ["No lower state came from starting with parallel or opposed spins."]}, "run_times": {"relaxation_and_ground_state": ["The learned potential PET-MAD, first guess at the structure, which DFT may not use (6 atoms): 17 s on 4 vCPUs (AMD EPYC).", "r²SCAN single point, 11 runs: from 6 s (6 atoms, 375 k-points, light settings) to 23 s (12 atoms, 225 k-points, spin-polarised, light settings) on 4 vCPUs (Intel Xeon), summing to 2.3 min.", "r²SCAN single point, 2 runs (12 atoms, 250 k-points, spin-polarised, light settings): 18 to 19 s each on 16 vCPUs (Intel Xeon).", "r²SCAN relaxation (6 atoms, 375 k-points, 6 steps): 12 s on 4 vCPUs (Intel Xeon).", "r²SCAN relaxation (6 atoms, 972 k-points, 5 steps): 9 s on 16 vCPUs (Intel Xeon).", "r²SCAN single point with band energies (6 atoms, 450 k-points, bands at 238 k-points): 18 s on 4 vCPUs (Intel Xeon).", "Together these used 25 vCPU-minutes."]}}